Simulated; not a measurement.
{"property": "binding energies and charge levels of a defect pair", "host": "α-Al₂O₃", "formula": "Al2O3", "space_group": "R-3c", "defect": "Ge on a site of Al next to Hf on a site of Al", "symbol": "Ge_Al–Hf_Al", "method": "The defects' values and the gaps are calculated by DFT, and not measured. The main ones are the hybrid HSE06's, with PBE0's and r²SCAN's beside them where those were obtained. The program is the DFT code, a plane-wave PAW code, at 420 eV, with one mean-value k-point in each supercell. In every functional the cell is held at r²SCAN's lattice, and the host's sites and the distances between them are r²SCAN's. At each charge r²SCAN relaxed many starts in the small cell (sites, bonds made or broken, spins and random moves), and the best of those in the main cell. HSE06 then relaxed the best few at the charges that might be stable, with further starts where a carrier might settle on one atom. PBE0, whose gap is wider, relaxed HSE06's lowest states again. Charged cells have Kumagai and Oba's correction (Phys. Rev. B 89, 195205), by our own code, with the static permittivity. Band edges are the perfect crystal's in the same functional, a hybrid's from a coarse mesh plus r²SCAN's change to a fine one, and they aren't shifted to the measured gap. As a check of the size, r²SCAN's lowest structures were relaxed again in the large cell. There is no spin–orbit coupling, dispersion term or vibrational energy. Each run's spin is collinear and fixed. Open shells with no net spin were tried only on dangling bonds in a covalent crystal, or where some moments had turned over by themselves. Holes on separate anions were mostly tried only with parallel spins, so their net spin is undecided.", "known_error": "Against 60 measured levels of pairs, most of them in Si and none a deep one in an oxide, this method's HSE06 missed by 0.09 eV on average and by at most 0.42, so close levels or spins may be in the wrong order, and 14 of the 60 came out metastable or at or beyond a band's edge. Against 18 measured binding energies HSE06 missed by 0.21 eV on average and by at most 0.74, nearly always binding too strongly. Other functionals' values weren't checked against measurements. Levels in wide-gap oxides and nitrides are probably less sure, since they move with the share of exact exchange. The large cell moved about 95% of r²SCAN's levels and bindings by 0.09 eV or less, though it tends to move a layered host's further. Searching 61 defects again, with three times the random moves, found a lower state in HSE06 for 5 of them, by 0.2 to 0.5 eV, and at 7 of 183 stable charges.", "definitions": "The two parts are nearest neighbours of their kinds of site, and an interstitial lies beside its partner or on an atom beside it. A binding energy is the separate parts' energy less the pair's, so it's positive where they attract. At a fixed charge the parts share it in the cheapest way that their counted states allow, which may leave a hole (h⁺) or an electron (e⁻) to the crystal. At a given Fermi level each has its own stable charge, and electrons come and go at that level. A neutral defect is the lowest of its neutral state and its charged ones with their carriers given to the crystal, at the band's edge or self-trapped. Each charge has the lowest sites, shape and spin that were found for it, so a level may join states on unlike sites. Levels are thermodynamic. Stable charges, structures and unlabelled values are HSE06's. A level at or just beyond an edge is of a localised state, and may lie inside the real gap, above all where HSE06's is too narrow. Another functional's values are for the same charges, from its own valence band, and may lie outside its own gap. They're left out where no such state was obtained in it, or its lowest isn't counted. A state isn't counted if a carrier has over 30% of its weight spread on the far half of the atoms, so shallow, hydrogen-like levels are missing, and such a donor or acceptor shows as charged across the gap. Nor is one in which the host breaks down at an extreme charge, by joining its anions with more holes than the parts bring or by further atoms leaving their sites, though most that have a milder charge's shape do count, as do most pairs with v_O at +2. Such states weren't searched in full. A state's energy is its cell's less the perfect cell's, with its electrons exchanged at the valence band's top and no reservoir for its atoms. Its nearest atoms are in Å from its middle. An atom's moment is the spin in its share of the cell, which can be a neighbour's dangling bond's. A small v is a vacancy.", "notes_with_values_in_HSE06_unless_they_name_another_method": ["Some of these results are doubtful; see the notes after them."], "band_gap_eV": {"HSE06": 8.11, "PBE0": 8.86, "r2SCAN": 7.14}, "binding_energies": {"at_fixed_charge": [{"reaction": "Ge_Al(+1) + Hf_Al(+1) → Ge_Al–Hf_Al(+2)", "binding_eV": {"HSE06": -0.38, "PBE0": -0.38, "r2SCAN": -0.38, "r2SCAN_in_the_large_cell": -0.36}}, {"reaction": "Ge_Al(-1) + Hf_Al(+1) → Ge_Al–Hf_Al(0)", "binding_eV": {"HSE06": 1.41, "PBE0": 1.4, "r2SCAN": 1.46, "r2SCAN_in_the_large_cell": 1.48}}, {"reaction": "Ge_Al(-1) + Hf_Al(0) → Ge_Al–Hf_Al(-1)", "binding_eV": {"HSE06": 1.42, "PBE0": 1.42, "r2SCAN": 1.48, "r2SCAN_in_the_large_cell": 1.53}}, {"reaction": "Ge_Al(-1) + Hf_Al(-1) → Ge_Al–Hf_Al(-2)", "binding_eV": {"HSE06": 1.94, "PBE0": 1.93, "r2SCAN": 1.98, "r2SCAN_in_the_large_cell": 2.08}}, {"reaction": "Ge_Al(-3) + Hf_Al(-1) → Ge_Al–Hf_Al(-4)", "doubt": "Undecided, since in HSE06 it would move by +0.5 eV with the rearranged states that aren't counted.", "binding_eV": {"HSE06": 1.34, "PBE0": 1.34, "r2SCAN": 1.43, "r2SCAN_in_the_large_cell": 1.47}}], "by_fermi_level_in_HSE06": [{"fermi_level": "the valence band's top", "reaction": "Ge_Al(+1) + Hf_Al(+1) → Ge_Al–Hf_Al(+2)", "binding_eV": {"HSE06": -0.38}}, {"fermi_level": "mid-gap", "reaction": "Ge_Al(+1) + Hf_Al(+1) → Ge_Al–Hf_Al(+2)", "binding_eV": {"HSE06": -0.38}}, {"fermi_level": "the conduction band's bottom", "reaction": "Ge_Al(-3) + Hf_Al(-2) → Ge_Al–Hf_Al(-4) + e⁻", "doubt": "Undecided, since in HSE06 it would move by +0.5 eV with the rearranged states that aren't counted.", "binding_eV": {"HSE06": 1.21}}], "between_neutral_defects_in_HSE06": {"binding_eV": {"HSE06": 2.92}, "with_their_carriers_in_the_crystal": []}, "further_apart_in_r2SCAN": {"charge": 2, "about": "Some pairings beyond nearest neighbours, on the nearest pair's kinds of site, each relaxed once at its spin, with no search. A negative energy means that it's bound more strongly.", "pairings": [{"sites_apart_Å": 3.85, "energy_above_the_nearest_pair_eV": {"r2SCAN": 0.0}}]}}, "stable_charges_in_HSE06": [2, 0, -1, -2, -4], "charge_transition_levels": [{"transition": "(+2/0)", "above_valence_band_eV": {"HSE06": 4.7, "PBE0": 5.09, "r2SCAN": 3.9, "r2SCAN_in_the_large_cell": 3.89}, "below_conduction_band_in_HSE06_eV": 3.4}, {"transition": "(0/-1)", "above_valence_band_eV": {"HSE06": 6.76, "PBE0": 7.15, "r2SCAN": 5.93, "r2SCAN_in_the_large_cell": 5.89}, "below_conduction_band_in_HSE06_eV": 1.35}, {"transition": "(-1/-2)", "above_valence_band_eV": {"HSE06": 6.92, "PBE0": 7.3, "r2SCAN": 6.23, "r2SCAN_in_the_large_cell": 6.17}, "below_conduction_band_in_HSE06_eV": 1.19}, {"transition": "(-2/-4)", "above_valence_band_eV": {"HSE06": 8.09, "PBE0": 8.47, "r2SCAN": 7.32, "r2SCAN_in_the_large_cell": 7.32}, "below_conduction_band_in_HSE06_eV": 0.02}], "levels_of_metastable_charges_between": [{"transition": "(+2/+1)", "above_valence_band_eV": {"HSE06": 5.22, "r2SCAN": 4.35}, "below_conduction_band_in_HSE06_eV": 2.89}, {"transition": "(+1/0)", "above_valence_band_eV": {"HSE06": 4.19, "r2SCAN": 3.44}, "below_conduction_band_in_HSE06_eV": 3.92}, {"transition": "(-3/-4)", "above_valence_band_eV": {"HSE06": 7.9, "r2SCAN": 7.18}, "below_conduction_band_in_HSE06_eV": 0.2}], "parts_alone": {"Ge_Al": {"stable_charges_in_HSE06": [1, -1, -3], "charge_transition_levels": [{"transition": "(+1/-1)", "above_valence_band_eV": {"HSE06": 5.6, "PBE0": 5.98, "r2SCAN": 4.81, "r2SCAN_in_the_large_cell": 4.81}, "below_conduction_band_in_HSE06_eV": 2.51}, {"transition": "(-1/-3)", "above_valence_band_eV": {"HSE06": 7.79, "PBE0": 8.18, "r2SCAN": 7.04, "r2SCAN_in_the_large_cell": 7.02}, "below_conduction_band_in_HSE06_eV": 0.31}], "levels_of_metastable_charges_between": [{"transition": "(+1/0)", "above_valence_band_eV": {"HSE06": 5.94, "PBE0": 6.32, "r2SCAN": 5.1, "r2SCAN_in_the_large_cell": 5.09}, "below_conduction_band_in_HSE06_eV": 2.17}, {"transition": "(0/-1)", "above_valence_band_eV": {"HSE06": 5.26, "PBE0": 5.64, "r2SCAN": 4.53, "r2SCAN_in_the_large_cell": 4.52}, "below_conduction_band_in_HSE06_eV": 2.84}, {"transition": "(-1/-2)", "above_valence_band_eV": {"HSE06": 7.81, "PBE0": 8.19, "r2SCAN": 6.99, "r2SCAN_in_the_large_cell": 6.98}, "below_conduction_band_in_HSE06_eV": 0.3}, {"transition": "(-2/-3)", "above_valence_band_eV": {"HSE06": 7.78, "PBE0": 8.16, "r2SCAN": 7.09, "r2SCAN_in_the_large_cell": 7.06}, "below_conduction_band_in_HSE06_eV": 0.33}]}, "Hf_Al": {"stable_charges_in_HSE06": [1, 0, -1, -2], "charge_transition_levels": [{"transition": "(+1/0)", "above_valence_band_eV": {"HSE06": 6.77, "PBE0": 7.17, "r2SCAN": 5.95, "r2SCAN_in_the_large_cell": 5.94}, "below_conduction_band_in_HSE06_eV": 1.33}, {"transition": "(0/-1)", "above_valence_band_eV": {"HSE06": 7.43, "PBE0": 7.82, "r2SCAN": 6.73, "r2SCAN_in_the_large_cell": 6.71}, "below_conduction_band_in_HSE06_eV": 0.67}, {"transition": "(-1/-2)", "above_valence_band_eV": {"HSE06": 7.98, "PBE0": 8.37, "r2SCAN": 7.19, "r2SCAN_in_the_large_cell": 7.16}, "below_conduction_band_in_HSE06_eV": 0.13}]}}, "states": [{"method": "HSE06", "charge": 2, "stable_for_fermi_levels_eV": [0.0, 4.7], "net_spin_μB": 0, "structure": "One Ge lies on a 6-fold site of Al, with 6 O at 1.84 to 1.95 Å. One Hf lies on a 6-fold site of Al, with 6 O at 1.95 to 2.16 Å. Those two atoms are 3.64 Å apart.", "energy_eV": {"HSE06": -18943.742}, "of_which_Kumagai_Oba_correction_eV": 1.23, "nearest_atoms": ["Ge 1.21 0.69 -1.17", "Hf -1.21 -0.69 1.17", "O 2.83 0.59 -0.31", "O 0.46 2.15 -0.32", "O 0.33 -0.72 -0.35", "O 1.90 1.95 -2.45", "O 1.94 -0.56 -2.46", "O -0.25 0.67 -2.46", "O -3.02 -0.78 1.91", "O -0.18 -2.21 1.90", "O -0.36 0.93 1.89", "O -1.96 -1.96 -0.34", "O -1.90 0.63 -0.34"], "next_state_found": {"method": "HSE06", "higher_by_eV": {"HSE06": 0.1}, "net_spin_μB": 0, "structure": "One Ge lies on a 6-fold site of Al, with 6 O at 1.83 to 1.99 Å. One Hf lies on a 6-fold site of Al, with 6 O at 1.96 to 2.16 Å. Those two atoms are 2.88 Å apart."}}, {"method": "HSE06", "charge": 1, "stable_for_fermi_levels_eV": null, "net_spin_μB": 1, "structure": "One Hf lies on a 6-fold site of Al, with 6 O at 2.03 to 2.07 Å. One Ge lies on a 6-fold site of Al, with 6 O at 1.83 to 2.35 Å. Those two atoms are 2.78 Å apart. Its largest moments, in μB, are 0.39 on Ge, 0.12 on O, 0.12 on O and 0.12 on O.", "energy_eV": {"HSE06": -18938.523}, "of_which_Kumagai_Oba_correction_eV": 0.454}, {"method": "HSE06", "charge": 0, "stable_for_fermi_levels_eV": [4.7, 6.76], "net_spin_μB": 0, "structure": "One Ge lies on a 6-fold site of Al, with 3 O at 1.86 Å. One Hf lies 0.32 Å from a 6-fold site of Al, with 6 O at 2.03 to 2.12 Å and 1 Ge at 2.56 Å. Those two atoms are 2.56 Å apart.", "energy_eV": {"HSE06": -18934.333}, "of_which_Kumagai_Oba_correction_eV": 0, "nearest_atoms": ["Ge 0.00 0.00 1.28", "Hf 0.00 0.00 -1.28", "O -0.96 -1.43 1.98", "O -0.76 1.55 1.98", "O 1.72 -0.12 1.98", "O 0.89 1.61 -0.42", "O 0.95 -1.58 -0.42", "O -1.84 -0.04 -0.42", "O 1.75 0.14 -2.47", "O -1.00 1.45 -2.47", "O -0.76 -1.59 -2.47"]}, {"method": "HSE06", "charge": -1, "stable_for_fermi_levels_eV": [6.76, 6.92], "net_spin_μB": 1, "structure": "One Hf lies 0.44 Å from a 6-fold site of Al, with 6 O at 2.00 to 2.17 Å. One Ge lies 0.49 Å from a 6-fold site of Al, with 3 O at 2.00 to 2.01 Å. Those two atoms are 2.70 Å apart. Its largest moments, in μB, are 0.44 on Ge and 0.14 on Hf.", "energy_eV": {"HSE06": -18927.573}, "of_which_Kumagai_Oba_correction_eV": -0.116, "nearest_atoms": ["Hf 0.00 0.00 1.35", "Ge 0.00 0.00 -1.35", "O 0.90 -1.61 0.57", "O 0.95 1.58 0.57", "O -1.84 0.03 0.57", "O -1.09 1.64 -1.72", "O -0.87 -1.77 -1.72", "O 1.97 0.13 -1.72", "O 1.75 -0.14 2.63", "O -1.00 -1.44 2.63", "O -0.75 1.58 2.63"]}, {"method": "HSE06", "charge": -2, "stable_for_fermi_levels_eV": [6.92, 8.09], "net_spin_μB": 0, "structure": "One Ge lies 0.62 Å from a 6-fold site of Al, with 3 O at 2.03 Å and 1 Al at 2.46 Å. One Hf lies 0.53 Å from a 6-fold site of Al, with 6 O at 1.98 to 2.21 Å. Those two atoms are 2.74 Å apart. Of the host's other atoms, these have drawn apart: Al–O from 1.97 to 2.61 Å, Al–O from 1.97 to 2.61 Å and Al–O from 1.97 to 2.61 Å.", "energy_eV": {"HSE06": -18920.656}, "of_which_Kumagai_Oba_correction_eV": 0.037, "nearest_atoms": ["Ge 0.00 0.00 1.37", "Hf 0.00 0.00 -1.37", "O 0.91 1.63 -0.69", "O 0.95 -1.60 -0.69", "O -1.86 -0.03 -0.69", "O -1.12 -1.68 1.59", "O 2.02 -0.13 1.59", "O -0.90 1.81 1.59", "O 1.74 0.15 -2.73", "O -0.74 -1.58 -2.73", "O -1.00 1.44 -2.73", "Al 0.00 0.00 3.83"], "next_state_found": {"method": "HSE06", "higher_by_eV": {"HSE06": 0.37}, "net_spin_μB": 0, "structure": "One Ge lies 0.95 Å from a 6-fold site of Al, with 3 O at 2.01 to 2.08 Å and 1 Al at 2.53 Å. One Hf lies 0.39 Å from a 6-fold site of Al, with 6 O at 1.91 to 2.37 Å. Those two atoms are 2.64 Å apart."}}, {"method": "HSE06", "charge": -3, "stable_for_fermi_levels_eV": null, "net_spin_μB": 1, "structure": "One Ge lies 0.84 Å from a 6-fold site of Al, with 3 O at 2.02 to 2.24 Å, 1 Al at 2.44 Å and 1 Hf at 2.52 Å. One Hf lies 0.34 Å from a 6-fold site of Al, with 6 O at 1.93 to 2.36 Å. Those two atoms are 2.52 Å apart. Its largest moments, in μB, are 0.31 on Ge and 0.25 on Hf.", "energy_eV": {"HSE06": -18912.379}, "of_which_Kumagai_Oba_correction_eV": 0.575}, {"method": "HSE06", "charge": -4, "stable_for_fermi_levels_eV": [8.09, 8.11], "net_spin_μB": 0, "structure": "One Ge lies 0.82 Å from a 6-fold site of Al, with 3 O at 1.99 to 2.47 Å, 2 Al at 2.35 to 2.47 Å and 1 Hf at 2.45 Å. One Hf lies 0.33 Å from a 6-fold site of Al, with 6 O at 1.94 to 2.35 Å and 1 Ge at 2.45 Å. Those two atoms are 2.45 Å apart. Of the host's other atoms, these have drawn apart: O–Al from 1.97 to 2.72 Å, Al–O from 1.97 to 2.60 Å and Al–O from 1.97 to 2.67 Å.", "energy_eV": {"HSE06": -18904.475}, "of_which_Kumagai_Oba_correction_eV": 1.382, "nearest_atoms": ["Ge 0.07 -1.09 0.56", "Hf -0.07 1.09 -0.56", "O 0.68 -0.03 -1.97", "O 1.98 -1.66 0.57", "O -1.27 0.53 0.98", "O 1.42 1.70 0.82", "O -1.97 1.47 -1.49", "O 0.84 2.83 -1.52", "O -0.94 2.82 0.76", "Al -0.15 -1.32 2.89", "O -1.35 -3.11 0.69", "Al 2.09 0.07 1.39"], "next_state_found": {"method": "HSE06", "higher_by_eV": {"HSE06": 0.27}, "net_spin_μB": 0, "structure": "One Ge lies 0.75 Å from a 6-fold site of Al, with 3 O at 2.05 to 2.52 Å, 2 Al at 2.40 to 2.58 Å and 1 Hf at 2.48 Å. One Hf lies on a 6-fold site of Al, with 6 O at 2.02 to 2.22 Å and 1 Ge at 2.48 Å. Those two atoms are 2.48 Å apart. Of the host's other atoms, these have drawn apart: O–Al from 1.97 to 2.57 Å, O–Al from 1.97 to 2.68 Å and O–Al from 1.97 to 2.70 Å."}}, {"method": "HSE06", "charge": -5, "stable_for_fermi_levels_eV": null, "net_spin_μB": 1, "structure": "One Ge lies 0.77 Å from a 6-fold site of Al, with 4 O at 2.09 to 2.64 Å, 2 Al at 2.49 Å and 1 Hf at 2.51 Å. One Hf lies 0.30 Å from a 6-fold site of Al, with 6 O at 2.12 to 2.23 Å, 1 Ge at 2.51 Å and 2 Al at 2.59 to 2.73 Å. Those two atoms are 2.51 Å apart. Of the host's other atoms, these have drawn apart: Al–O from 1.97 to 2.77 Å, Al–O from 1.97 to 2.74 Å and Al–O from 1.97 to 2.68 Å. Its largest moments, in μB, are 0.48 on Hf and 0.14 on Al.", "energy_eV": {"HSE06": -18895.659}, "of_which_Kumagai_Oba_correction_eV": 2.615}], "search": {"charges_tried": [-6, -5, -4, -3, -2, -1, 0, 1, 2], "r2SCAN_relaxations_in_the_small_cell": 434, "r2SCAN_relaxations_in_the_main_cell": 67, "HSE06_relaxations": 27}, "host_crystal": {"lattice": "relaxed in r²SCAN", "primitive_cell_Å": ["-4.7587 0.0000 0.0000", "2.3794 -4.1212 0.0000", "-2.3794 1.3737 4.3315"], "atoms_Å": ["Al -4.7587 0.0000 1.9243", "Al 0.0000 -2.7474 2.4072", "Al -2.3794 -1.3737 0.2415", "Al -2.3794 -1.3737 4.0901", "O -3.3008 0.0000 3.2487", "O -1.4579 -2.7474 1.0829", "O -3.1083 -2.8586 3.2487", "O -1.6504 0.1112 1.0829", "O -0.7289 -1.2626 3.2487", "O -4.0298 -1.4849 1.0829"], "static_permittivity_in_r2SCAN_xx_yy_zz": [9.3, 9.3, 11.3], "supercells": {"small": {"atoms": 80, "nearest_image_Å": 9.5}, "main": {"atoms": 190, "nearest_image_Å": 12.7, "matrix": [[-2, -3, -1], [0, 2, -1], [3, 0, -1]], "k_point": [0.23, -0.23, -0.25]}, "large": {"atoms": 380, "nearest_image_Å": 16.1}}}, "notes_on_the_results": {"notes_with_values_in_HSE06_unless_they_name_another_method": ["Ge_Al–Hf_Al(-4) has more electrons than such parts usually hold, near the conduction band, so some may be the host's own.", "Ge_Al–Hf_Al(-4) fits a point charge poorly, so its correction may be off by 0.2 eV, by a rough estimate.", "Ge_Al–Hf_Al(-4) has a state in which atoms of the host have left their sites, which isn't counted, whether the host or a guest holds the further electrons. It would lie under the more positive charges for a Fermi level above 7.82 eV. The state that is given lies 0.55 eV above it.", "Ge_Al(-3) has more electrons than such parts usually hold, near the conduction band, so some may be the host's own.", "Hf_Al(-2) has more electrons than such parts usually hold, near the conduction band, so some may be the host's own.", "Hf_Al(-3) has a state in which atoms of the host have left their sites to take the further electrons, which isn't counted. It would lie under the more positive charges for a Fermi level above 7.97 eV."]}, "run_times": ["search of many r²SCAN relaxations, four at a time, in the small cell, 13 runs (80 atoms): 576 to 925 s each on 16 vCPUs (AMD EPYC).", "r²SCAN relaxation, in the main cell, 69 runs: 32 to 288 s each on 8 vCPUs (AMD EPYC, Intel Xeon).", "HSE06 band edges, in the primitive cell (10 atoms): 9 s on 32 vCPUs (AMD EPYC).", "r²SCAN band edges, in the primitive cell, 2 runs (10 atoms): 8 to 29 s each on 32 vCPUs (AMD EPYC).", "HSE06 relaxation, in the main cell, 28 runs: 5 to 13 s each on one H100.", "r²SCAN relaxation, in the large cell: 32 s on 32 vCPUs (AMD EPYC).", "r²SCAN relaxation, in the large cell, 5 runs: 6 to 8 s each on one H100.", "PBE0 relaxation, in the main cell, 6 runs: 5 to 7 s each on one H100.", "PBE0 band edges, in the primitive cell (10 atoms): 10 s on 32 vCPUs (AMD EPYC)."]}